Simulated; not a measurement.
{"formula": "BaSrHfZrO6", "space_group": "P2_1", "property": "lattice thermal conductivity", "of": {"temperature_K": 600}, "method": {"name": "the phonons' Boltzmann equation with three-phonon, four-phonon and isotope scattering, and wave-like tunnelling between branches, on forces from r²SCAN", "program": "The DFT code, phono3py 4.13 and FourPhonon 1.3, with our own scripts for the force constants", "known_error": "In our tests near 300 K, some in PBEsol, crystals that were too anharmonic for this method or had imaginary modes came out at 0.3 to 4 times the measured value."}, "notes": ["Ba and Sr are ordered here on sites with like surroundings, over which a real sample may mix them at random. The conductivity is the ordered model's. Scattering by disorder is left out, so the disordered alloy's may be several times lower, above all where it mixes unlike masses.", "An element's sites are numbered in the order in which the structure lists them.", "Wavevectors q are in the reciprocal axes of the conventional cell.", "The values leave out spin–orbit coupling.", "The remaining notes are on the crystal's structure and ground state.", "The gap in r²SCAN is typically 20 to 30% too narrow, by our tests."], "caution": "Some of these results are doubtful; see the notes after them.", "values": {"conductivity_W_per_m_K": null}, "structure": {"cell": {"a": 5.881, "b": 5.869, "c": 8.274, "beta": 90.02}, "sites": [["Ba", "2a", 0.2453, 0, 0.0001], ["Sr", "2a", 0.2508, 0.9831, 0.4999], ["Hf", "2a", 0.2495, 0.4947, 0.2545], ["Zr", "2a", 0.2494, 0.4946, 0.7454], ["O", "2a", 0.0105, 0.7582, 0.7702], ["O", "2a", 0.0123, 0.7567, 0.2298], ["O", "2a", 0.186, 0.504, 0.4993], ["O", "2a", 0.293, 0.4949, 0.0012], ["O", "2a", 0.4876, 0.2353, 0.286], ["O", "2a", 0.4898, 0.2335, 0.714]], "relaxed_in": "r²SCAN", "starting_structure": "a calculated one from the Materials Project"}, "ground_state": {"method": "r²SCAN", "program": "dft", "energy_above_hull_meV_per_atom": 12, "magnetic_order": "none"}, "notes_on_the_results": {"notes": ["The conductivity isn't settled, since at 600 K the calculated widths of its phonons are on average 11.0% of their frequencies, and we trust this perturbation theory only up to 8%. The fitted force constants give no imaginary phonon.", "The solution itself came to 1.41 W/(m K), as a mean over directions. That and the figures below may be far off, and count as no values. In our tests, crystals that were too anharmonic mostly came out at 0.4 to 0.9 times their measured conductivities, but CuI at 4 times. The force constants were fitted to the forces in 142 randomly displaced supercells, with Born charges found by perturbation theory with r²SCAN.", "By direction, the solution came to 1.51 W/(m K) along a, 1.48 along b and 1.23 along c.", "The heat capacity is 2.75 MJ/(m³ K). In displacements as large as classical thermal motion's, the cubic forces are 20% of the harmonic ones. The strongest bonds set that figure, which says little of a loosely held atom. Over all the modes, most of which carry little heat, the phonons' widths are on average 11.0% of their frequencies. Four-phonon collisions make 28% of the scattering of those that carry the heat.", "Half of the heat is carried by phonons below 129 cm⁻¹, and nine tenths below 381, in a spectrum that reaches 808. Half is carried by free paths of over 0.68 nm, in modes that hold 6.6% of the heat capacity. Half is carried by phonons that are faster than 2.2 km/s, and half by those that live longer than 0.40 ps. These medians follow whichever modes still carry the heat, so more scattering can raise them.", "By frequency, in steps of 100 cm⁻¹ from zero, the shares of the heat are 43, 22, 13, 12, 3 and 5%, with 2% above 600. By branch, counted from the lowest at each wavevector, the first 6 carry 8, 24, 3, 3, 2 and 1%, and the other 54 together 60%.", "These are the 8 modes with the largest shares of the heat on this mesh of 315 wavevectors, each with its number of equivalent wavevectors, its frequency, speed and lifetime, and their joint share: branch 2 at q = (1/7, 0, 0), ×2, 28 cm⁻¹, 3.3 km/s, 14 ps, 4.8%; branch 2 at q = (0, 0, 1/5), ×2, 28 cm⁻¹, 3.3 km/s, 13 ps, 4.4%; branch 2 at q = (0, 1/9, 0), ×2, 22 cm⁻¹, 3.4 km/s, 11 ps, 2.8%; branch 1 at q = (1/7, 1/9, 0), ×4, 34 cm⁻¹, 3.0 km/s, 3.1 ps, 1.3%; branch 4 at q = (0, 0, 1/5), ×2, 53 cm⁻¹, 5.6 km/s, 1.2 ps, 1.2%; branch 2 at q = (0, 1/9, 1/5), ×4, 37 cm⁻¹, 3.2 km/s, 2.1 ps, 1.1%; branch 2 at q = (0, 2/9, 0), ×2, 43 cm⁻¹, 3.0 km/s, 5.8 ps, 1.0%; branch 2 at q = (1/7, 1/9, 0), ×4, 34 cm⁻¹, 3.1 km/s, 2.1 ps, 1.0%. The modes nearest Γ also stand for the longer waves that the mesh misses, so their shares, and those of the lowest frequencies, depend on the mesh. The four-phonon rates are sampled at random, so the lifetime and share of a mode that is scattered mostly that way can be far off.", "It would be 23% higher without four-phonon scattering, the same with one isotope of each element, and the same by relaxation times, which treat every collision as resisting the flow. Tunnelling between modes gives 56% of it, or 0.79 W/(m K), which is left out of the shares of the heat above. Our own correction for the longest sound waves, which phono3py's mesh samples poorly, gives 4% of the conductivity. In grains of 100 nm, whose walls scatter every phonon, it is 1.37 W/(m K), or 97% as much. That includes 0.79 W/(m K) of tunnelling, which was calculated again with the walls' scattering added to the modes' widths. Of the heat in those grains, tunnelling aside, half is carried below 135 cm⁻¹ and nine tenths below 406, and the lowest three branches carry 31%. With tunnelling, the conductivity within such a grain is 1.47 W/(m K) along a, 1.45 along b and 1.19 along c. Tunnelling isn't calculated again for the mean values without four-phonon scattering and with one isotope of each element, but is held at 0.79 W/(m K).", "By the fitted force constants, the lowest optical mode at Γ is 38 cm⁻¹, with 52% of its kinetic energy on O (14% on O1 and 13% on O2), 35% on Sr and 13% on Ba; and the lowest mode of the waves that double the cell, at q = (0, 0, 1/2), is 23 cm⁻¹, with 47% of its kinetic energy on O (13% on O5 and 13% on O6) and 45% on Sr. Under 40 cm⁻¹ the fit can be off by tens of cm⁻¹, and can hide a weak instability. A mode can be low because its atoms are heavy, so these shares needn't show which atom is held most loosely.", "At 600 K its phonons are strongly damped. Heat then also shifts their frequencies, which is left out, and can change the value by a third or more.", "A separate calculation of its harmonic spectrum, by frozen waves, found no imaginary mode at its own wavevectors.", "The remaining notes are on the crystal's structure and ground state.", "An estimate puts this formula's other structure higher. It rests on a stored DFT result in the DFT code's r²SCAN+rVV10, shifted by a fit to the scale of the DFT code's r²SCAN. Only the shift depends on a structure that a learned potential relaxed."]}, "run_times": {"this_property": ["Drawing of randomly displaced supercells: 3 s on 4 vCPUs (AMD EPYC).", "r²SCAN single point, 124 runs: from 9 s (60 atoms, 6 k-points) to 45 s (100 atoms, 4 k-points) on 16 vCPUs, summing to 35 min.", "r²SCAN single point, 22 runs: from 12 s to 18 s (both of those: 60 atoms, 4 k-points) on 4 vCPUs (AMD EPYC), summing to 5.6 min.", "r²SCAN DFPT permittivity and Born charges with their ground state (20 atoms, 36 k-points, further k-points of its own for the field's response): 27 s on 16 vCPUs (AMD EPYC).", "phono3py and FourPhonon, phonon Boltzmann transport with three-phonon scattering and randomly sampled four-phonon processes, after a fit of force constants to given forces (20 atoms, 315 three-phonon q-points): 13 min on 16 vCPUs (AMD EPYC).", "Together these used 13 vCPU-hours."]}}